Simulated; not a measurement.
{"material": "P6₃/mmc TaS₂(0001) on P-62m Pd₂Si(0001)", "family": "joints between two conductors", "design": {"substrate": "Pd2Si", "film": "TaS2", "fit": 1}, "method": "One abrupt interface between two stoichiometric slabs in vacuum, at 0 K, with the film strained to the substrate. Indices are on the axes of each space group's standard setting. Each crystal was relaxed beforehand in r²SCAN+rVV10 in VASP. The learned potential PET-MAD ranked its faces and endings, and with D3 chose the arrangement, and but for magnetic metals and some other magnets set the film's thinning and inner displacements and each slab's far face, which DFT holds as they are. r²SCAN+rVV10 in our DFT code (PAW, 480 eV, dipole correction) relaxed up to 6 Å on each side of the interface, and the same atoms of each slab alone, for up to three pairs of endings. The values are those of the pair with the highest work of separation less the cost of its two cuts, which is the potential's less what the bare slabs gain in DFT.", "check_against_measurements": {"summary": "The works were compared with published values for 30 pairs. The 6 pairs of solid elements, whose values rest on estimated surface energies, were 0.27 J/m² off (root mean square), but the 24 of a metal on a carbide, nitride or boride, mostly measured as liquid drops and then raised by 28% (the median by which the solid metals' calculated surface energies exceed their liquids' measured surface tensions), were 1.3 J/m² too high on average, and their differences hardly beat predicting none (1.15 against 1.26 J/m²). The work functions of 41 faces, nearly all of elements, were 0.31 eV off, and 0.11 eV too low on average. Works between other compounds, and the distance, are unchecked. About a fifth of the library was added after this comparison: most of its magnets, ordered alloys and semimetals, every crystal of over 24 atoms, and those with Pr, Nd or a noble gas.", "properties": {"work of separation": {"bar": "missed, with an error in a change of 1.18 J/m², against a bar of 0.45 and 1.44 for predicting no change", "least_change_taken_as_resolved": "1.45 J/m²"}, "contact potential": {"bar": "missed, with an error in a change of 0.41 eV, against a bar of 0.30 and 0.82 for predicting no change", "least_change_taken_as_resolved": "0.45 eV"}}}, "warnings": ["Nothing tests how far the two crystals would react in time, or whether this interface could be grown. Other faces, endings or oxygen contents can give very different values."], "substrate": {"formula": "Pd2Si", "space_group": "P-62m", "lattice_lengths_A": [6.466, 6.466, 3.492], "face": "(0001)", "cells_in_the_ending": 1, "outer_planes_before_relaxing": "Pd₃Si, Pd₃Si₂ at 1.7 Å", "on_the_relaxed_bare_face": "each element's outermost atom lies at a depth of 0.0 Å for Si and 0.1 Å for Pd", "bare_work_function_eV": 4.66}, "film": {"formula": "TaS2", "space_group": "P6_3/mmc", "lattice_lengths_A": [3.322, 3.322, 12.152], "face": "(0001)", "cells_in_the_ending": 1, "outer_planes_before_relaxing": "S, Ta at 1.6 Å", "on_the_relaxed_bare_face": "each element's outermost atom lies at a depth of 0.0 Å for S and 1.6 Å for Ta", "note": "The lattice lengths are the unstrained crystal's, and the bare levels the strained film's.", "bare_work_function_eV": 6.06}, "fit": "4 cells of TaS₂(0001) on 1 of Pd₂Si(0001), with [2-1-10] along [11-20], in 36.2 Å² and 60 atoms; the film is strained by −2.7% and −2.7% in the plane and +2.3% along its normal", "values": {"work_of_separation_J_per_m2": 1.59, "shortest_distance_across_A": 2.26, "contact_potential_eV": 1.39}, "standard_errors": {}, "definitions": {"work_of_separation_J_per_m2": "The energy to part the interface into two relaxed slabs, with the film still strained.", "shortest_distance_across_A": "The shortest distance between an atom of the substrate and one of the film.", "contact_potential_eV": "The film's work function less the substrate's, on the bare faces that join."}, "search": ["the learned potential PET-MAD, with D3's dispersion, relaxed 32 placings of 2 pairs of endings, and has a work of separation of 1.87 J/m² for this one", "Pd₂Si ends, before relaxing and in one cell of its face, in Pd₃Si, Pd₃Si₂ at 1.7 Å", "TaS₂ ends, before relaxing and in one cell of its face, in S, Ta at 1.6 Å"], "other_endings": ["in the same DFT with Pd₂Si ending in Pd₃Si₂, Pd₃Si at 1.7 Å, which ranks 0.09 J/m² behind: contact potential +1.53 eV and work of separation 1.50 J/m², with a bare work function of 4.53 eV for Pd₂Si and S–Si nearest across (its joined cell's furthest atom, of Si, moved 0.76 Å)"], "bonding": "shortest distance across 2.26 Å (S–Si, the film's atom first); contacts within 1.17 times their covalent radii and 0.7 Å of both atoms' shortest: S–Si 2.8 per nm² at 2.26 Å, S–Pd 8.3 per nm² at 2.44 Å", "structure": {"cell_A": [[6.466, 0.0, 0.0], [-3.233, 5.599, 0.0], [0.0, 0.0, 38.4]], "symbols": "Pd Pd Pd Si Si Pd Pd Pd Si Pd Pd Pd Si Si Pd Pd Pd Si Pd Pd Pd Si Si Pd Pd Pd Si Pd Pd Pd Si Si Pd Pd Pd Si S Ta S S Ta S S Ta S S Ta S S Ta S S Ta S S Ta S S Ta S", "substrate_atoms": 36, "positions_from_the_learned_potential_A": [[-2.34, 4.06, 7.39], [1.45, 5.6, 7.39], [0.89, 1.54, 7.39], [-0.0, 3.73, 7.69], [3.23, 1.87, 7.66], [5.2, 2.17, 9.12], [2.51, 0.01, 9.12], [1.98, 3.42, 9.13], [3.23, 5.6, 9.02], [-2.38, 4.12, 10.84], [1.53, 5.6, 10.84], [0.85, 1.48, 10.84], [0.0, 3.73, 10.91], [3.23, 1.87, 10.91], [-1.27, 2.2, 12.58], [2.54, 0.0, 12.58], [1.96, 3.4, 12.58], [0.0, 0.0, 12.58], [4.09, 4.12, 14.33], [4.75, 0.0, 14.33], [0.86, 1.48, 14.33], [-0.0, 3.73, 14.33], [3.23, 1.87, 14.33], [5.18, 2.22, 16.05], [2.57, 0.0, 16.05], [1.95, 3.37, 16.06], [-3.23, 5.6, 16.03], [-2.38, 4.14, 17.76], [1.54, 5.59, 17.75], [0.84, 1.47, 17.76], [-0.0, 3.73, 17.91], [3.23, 1.87, 17.87], [5.17, 2.18, 19.4], [2.54, 0.02, 19.4], [1.98, 3.39, 19.4], [3.23, 5.6, 19.52], [4.83, 0.95, 31.01], [3.22, 1.88, 29.42], [4.84, 0.95, 27.84], [3.22, 0.01, 24.88], [3.23, 1.86, 23.3], [3.21, 0.0, 21.71], [1.6, 0.95, 31.01], [-0.02, 1.88, 29.42], [1.6, 0.95, 27.84], [3.23, 5.6, 24.86], [0.01, 1.89, 23.31], [0.0, 0.0, 21.77], [3.22, 3.75, 31.01], [1.6, 4.68, 29.42], [3.22, 3.75, 27.84], [1.63, 2.8, 24.88], [1.58, 4.66, 23.31], [1.63, 2.82, 21.71], [-0.02, 3.75, 31.01], [-1.63, 4.68, 29.42], [-0.01, 3.75, 27.84], [4.85, 2.79, 24.89], [-1.6, 4.64, 23.31], [4.86, 2.78, 21.71]], "relaxed_positions_A": [[-2.34, 4.06, 7.39], [1.45, 5.6, 7.39], [0.89, 1.54, 7.39], [-0.0, 3.73, 7.69], [3.23, 1.87, 7.66], [5.2, 2.17, 9.12], [2.51, 0.01, 9.12], [1.98, 3.42, 9.13], [3.23, 5.6, 9.02], [-2.38, 4.12, 10.84], [1.53, 5.6, 10.84], [0.85, 1.48, 10.84], [0.0, 3.73, 10.91], [3.23, 1.87, 10.91], [-1.27, 2.2, 12.58], [2.54, 0.0, 12.58], [1.96, 3.4, 12.58], [0.0, 0.0, 12.58], [4.09, 4.12, 14.33], [4.75, 0.0, 14.33], [0.86, 1.48, 14.33], [0.0, 3.73, 14.33], [3.23, 1.87, 14.33], [5.18, 2.21, 16.04], [2.56, 0.01, 16.04], [1.96, 3.38, 16.05], [-3.23, 5.6, 16.03], [-2.38, 4.13, 17.77], [1.54, 5.6, 17.77], [0.85, 1.47, 17.77], [0.0, 3.73, 17.89], [3.23, 1.87, 17.9], [5.21, 2.19, 19.42], [2.52, -0.01, 19.42], [1.97, 3.42, 19.41], [3.23, 5.6, 19.58], [4.84, 0.93, 31.03], [3.23, 1.87, 29.45], [4.85, 0.94, 27.87], [3.22, 0.01, 24.95], [3.23, 1.87, 23.36], [3.2, 0.01, 21.76], [1.61, 0.93, 31.03], [-0.01, 1.87, 29.45], [1.61, 0.94, 27.87], [3.23, 5.6, 24.89], [0.0, 1.93, 23.37], [-0.0, 0.0, 21.84], [3.23, 3.73, 31.03], [1.61, 4.67, 29.45], [3.23, 3.74, 27.87], [1.62, 2.8, 24.95], [1.55, 4.64, 23.37], [1.63, 2.82, 21.75], [-0.01, 3.73, 31.03], [-1.62, 4.67, 29.45], [-0.0, 3.74, 27.87], [4.83, 2.79, 24.95], [-1.57, 4.63, 23.37], [4.84, 2.77, 21.76]], "largest_force_eV_per_A": 0.043}, "run_times": ["structure search with the learned potential PET-MAD and D3 (60 atoms): 103 s on 16 vCPUs (AMD EPYC).", "r²SCAN+rVV10 relaxation of a slab in our DFT code, 5 runs (24 to 60 atoms): 33 to 130 s each on 16 vCPUs (AMD EPYC).", "r²SCAN+rVV10 single point of a slab in our DFT code, 5 runs (24 to 60 atoms): 14 to 141 s each on 16 vCPUs (AMD EPYC)."]}